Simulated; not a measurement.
{"formula": "Na2TlGdO4", "space_group": "Fmmm", "property": "effective masses", "method": {"name": "r²SCAN without spin–orbit coupling or phonons, as the bare bands' conductivity masses, averaged over each edge's carriers at 300 K", "program": "The DFT code and BoltzTraP2 26.3.1", "known_error": "We have no test on magnets or on bands as narrow as its holes', whose masses depend strongly on the functional, and whose real carriers often hop as small polarons."}, "notes": ["A carrier's mass is the harmonic mean over directions.", "The distance to the next band is the least at one k-point, among the states within 0.1 eV of the edge.", "Spin–orbit coupling on its heavy atoms can change the masses markedly.", "The moments are held in their order, which a real crystal may have lost at 300 K. Another order, even of nearly the same energy, can halve or double a heavy mass.", "Values are capped at 50 mₑ. A heavier mass is only rough, and the interpolation's noise can make it far too light.", "The remaining notes are on the crystal's structure and ground state.", "The gap in r²SCAN is typically 20 to 30% too narrow, by our tests.", "r²SCAN can choose the wrong magnetic order, or give one to a crystal that really has none."], "caution": "Some of these results are doubtful; see the notes after them.", "values": {"electron_mass_mₑ": 0.38, "electron_masses_by_direction_mₑ": {"along a": 0.34, "along b": 0.37, "along c": 0.44}, "electron_density_of_states_mass_mₑ": 0.37, "effective_density_of_conduction_states_at_300_K_per_cm3": 5.6e+18, "conduction_bottom_at": "Γ", "distance_to_the_next_conduction_band_of_its_spin_eV": 3.04, "hole_mass_mₑ": 3.5, "hole_masses_by_direction_mₑ": {"along a": 2.0, "along c": 2.9, "along b": "over 50"}, "hole_density_of_states_mass_mₑ": 5.6, "effective_density_of_valence_states_at_300_K_per_cm3": 3.3e+20, "valence_top_at": "Γ", "distance_to_the_next_valence_band_of_its_spin_eV": 0.02}, "structure": {"cell": {"a": 6.724, "b": 9.683, "c": 13.542}, "sites": [["Na", "8e", 0.25, 0.25, 0], ["Na", "8i", 0, 0, 0.1141], ["Tl", "8f", 0.25, 0.25, 0.25], ["Gd", "8i", 0, 0, 0.3759], ["O", "8d", 0.25, 0, 0.25], ["O", "8g", 0.2786, 0, 0], ["O", "16m", 0, 0.2418, 0.363]], "relaxed_in": "r²SCAN", "starting_structure": "a calculated one, made by putting other elements into a structure from the Materials Project or the Crystallography Open Database and relaxing it with the learned potential PET-OMat"}, "ground_state": {"method": "r²SCAN", "program": "dft", "energy_above_hull_meV_per_atom": 28, "magnetic_order": "antiferromagnetic"}, "notes_on_the_results": {"notes": ["Holes, whose edge lies at Γ: 1.98 mₑ along a, 2.94 along c and 150 along b, with a harmonic mean of 3.52. Their density-of-states mass, with all bands and valleys, is 5.60 mₑ. At the edge's own wavevector, the next band of its spin lies 0.08 eV lower. Among the states within 0.1 eV of the edge, that vertical distance falls to about 0.02 eV.", "The gap of these bands, 1.25 eV, is well under HSE06's, 2.21, so their edges may be other states than the real ones, or have other shapes."]}, "run_times": {"this_property": ["r²SCAN single point with band energies, 7 runs (16 atoms, 189 k-points, spin-polarised): from 9 s (bands at 1 k-point) to 77 s (bands at 251 k-points) on 16 vCPUs, summing to 4.2 min.", "BoltzTraP2, band interpolation and Boltzmann transport (16 atoms, 12 bands, 666 irreducible k-points): 23 s on 4 vCPUs (AMD EPYC).", "Together these used 68 vCPU-minutes."]}}